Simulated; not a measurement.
{"formula": "Sc6Ir5Ga", "space_group": "Immm", "property": "optical response and colour of a metal", "method": {"name": "r²SCAN", "program": "dft", "known_error": "In our tests on 21 metals, its reflectance near 633 nm missed the measured one by 4 percentage points in the median, but by 19 to 28 in copper, TiN and AuAl₂, and in an earlier test by 38 in VN."}, "notes": ["The spectrum is that of independent particles, without local fields or spin–orbit coupling. The free electrons' damping isn't calculated, but taken as 0.1 eV. The transitions between bands are smeared by 0.1 eV, and their lifetimes, which would smooth peaks and dips, are left out.", "A reflectance is a flat surface's at normal incidence, and the colour is that of its mirror reflection in daylight. They and ε are means over polarisations. The film is free-standing and has that mean ε, and the sunlight is AM1.5G. The sphere is far smaller than the wavelength, and a value for a range is a mean over photon energy. The dip is the lowest clear local minimum from 390 to 750 nm, and its place is only rough.", "The lowest plasmon is taken as the first energy at which ε₁ rises through zero with an ε₂ under 2, or under 5 if that zero is sharp. The strongest peak of energy loss can lie far higher. Over 8 eV ε₁ often grazes zero, so the plasmon can be many eV wide, and another zero could have counted. Its energy hasn't been tested against measurement."], "values": {"unscreened_plasma_energy_of_free_electrons_eV": 2.69, "least_unscreened_plasma_energy_over_polarisations_eV": 2.59, "polarisation_of_plasmon_and_onset": "along b", "lowest_plasmon_eV": 13.06, "interband_onset_eV": null, "reflectance_percent": {"450 nm": 31, "550 nm": 48, "633 nm": 61, "650 nm": 64}, "permittivity_at_633_nm": {"ε1": -7.5, "ε2": 11}, "dip_in_reflectance": {"wavelength_nm": 430, "reflectance_percent": 31}, "interband_ε2": {"0.5 eV": 90, "0.75 eV": 134, "1 eV": 72, "1.25 eV": 35, "1.5 eV": 22, "2 eV": 10, "3 eV": 7.6, "5 eV": 17}, "plasmonic_quality_−ε1/ε2_at_633_nm": 0.69, "colour_CIELAB": {"L*": 75, "a*": 6, "b*": 20, "C*": 21}, "sunlight_absorbed_by_an_opaque_piece_percent": 38, "daylight_through_a_10_nm_film_percent": 43, "width_of_hyperbolic_range_eV": 0.0, "absorption_of_a_small_sphere_in_water_um2_per_um3": {"400 to 700 nm": 22, "700 to 1350 nm": 3.8}, "mean_interband_ε2_from_800_to_2500_nm": 73}, "structure": {"cell": {"a": 4.584, "b": 6.412, "c": 13.777}, "sites": [["Sc", "4g", 0, 0.2452, 0], ["Sc", "8l", 0, 0.2522, 0.3313], ["Ir", "2b", 0, 0.5, 0.5], ["Ir", "4i", 0, 0, 0.1665], ["Ir", "4j", 0.5, 0, 0.3344], ["Ga", "2c", 0.5, 0.5, 0]], "relaxed_in": "r²SCAN", "starting_structure": "a calculated one from the Alexandria database"}, "ground_state": {"method": "r²SCAN", "program": "dft", "energy_above_hull_meV_per_atom": 13, "magnetic_order": "none"}, "notes_on_the_results": {"notes": ["The free electrons' plasma energy is 2.69 eV (2.6 along a, 2.9 along b and 2.6 along c). The plasmon is given for light polarised along b, where the crystal conducts best. That polarisation's ε₁ first rises through zero at 0.33 eV, but with an ε₂ of 87 that is too damped to count as a plasmon. The lowest zero that is sharp, or has little loss, is the plasmon at 13.06 eV.", "Up to 8 eV, the mean ε₂ of the transitions between bands has local peaks of 139 at 0.7 eV and 20 at 4.6 eV. For light polarised along b, the ε₂ of the transitions between bands is already over 1 at 0.3 eV, the lowest energy that is looked at, so no onset is given. A clear window, in which it stays under 1 just above the plasmon, is looked for only where the plasmon lies under 5 eV.", "At 633 nm, depending on the polarisation, it reflects 62% along a, 65% along b and 57% along c, a contrast of 8 points.", "Between 0.5 and 5 eV, a small sphere of it in water absorbs with its most prominent peak at 2.37 eV, where its cross-section for each volume is 29 μm² per μm³ and ε is −1.4 + 8.0i for the polarisation that absorbs most. The sphere's plasmon needs ε₁ near −3.5 and a small ε₂.", "From 0.74 eV to 0.80 eV, ε₁ is negative for one polarisation and positive for another. But to count as hyperbolic it has to be larger in size than ε₂ in both, and no such range is 0.05 eV wide. Within that stretch it comes nearest at 0.76 eV, where ε is −1.2 + 160i along a, 11 + 102i along b and −13 + 142i along c."]}, "run_times": {"this_property": ["r²SCAN single point with independent-particle optics (12 atoms, 320 k-points, 160-point k-mesh for the optics, 199 bands, k·p interpolation between the k-points): 4.0 min on 4 vCPUs (AMD EPYC)."]}}